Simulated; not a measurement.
{"formula": "MoI2", "space_group": "Cmce", "property": "relaxed structure and ground state", "method": {"name": "MS2", "program": "VASP 6.6.1", "in_general": "The crystal is relaxed with density functional theory in VASP, a plane-wave PAW code, using MS2, a meta-GGA functional, with spin. DFT starts from a learned potential's guess (PET-MAD or PET-OMat) where that lies near the starting structure, and from the starting structure too where the guess goes far. A few collinear magnetic orders are tried wherever a moment survives, and the relaxation keeps the starting symmetry unless such an order lowers it. All this is at 0 K, for perfectly ordered crystals, without zero-point energy, spin–orbit coupling, a Hubbard U or long-range dispersion forces. VASP gives the energies, forces and stresses, and our own optimiser moves the atoms and the cell, with the stress corrected for the finite cutoff. In our tests, runs on one structure settled in states up to 0.17 eV per atom apart, and volumes were up to 8% too small.", "caveats": ["Spin–orbit coupling, which is left out, may narrow this gap. In our tests on 207 iodides, pooled over methods from PBE and r²SCAN to hybrids and G₀W₀, it took 0.2 eV off the gap in the median, and up to 0.5."]}, "values": {"volume_Å3_per_atom": 37.99, "density_g_per_cm3": 5.1, "formation_energy_eV_per_atom": -0.403, "band_gap_eV": 2.05, "least_direct_gap_eV": 2.05, "magnetic_order": "none"}, "structure": {"cell": {"a": 16.906, "b": 12.724, "c": 12.714}, "sites": [["Mo", "8d", 0.1112, 0, 0], ["Mo", "8f", 0, 0.0678, 0.1314], ["Mo", "8f", 0, 0.1314, 0.9322], ["I", "8d", 0.2784, 0, 0], ["I", "8f", 0, 0.1579, 0.3422], ["I", "16g", 0.1156, 0.0667, 0.792], ["I", "16g", 0.1156, 0.2078, 0.0667]], "relaxed_in": "MS2", "starting_structure": "a measured one from the Crystallography Open Database", "before_relaxation": {"space_group": "Cmce", "cell": {"a": 15.803, "b": 12.562, "c": 12.562}, "sites": [["Mo", "8d", 0.1193, 0, 0], ["Mo", "8f", 0, 0.0654, 0.1356], ["Mo", "8f", 0, 0.1357, 0.9347], ["I", "8d", 0.2968, 0, 0], ["I", "8f", 0, 0.1505, 0.3492], ["I", "16g", 0.1233, 0.0736, 0.7915], ["I", "16g", 0.1237, 0.2086, 0.0733]]}}, "measured": ["Measured at an unlisted temperature: a = 15.803 Å, b = 12.562 Å and c = 12.562 Å (Zhurnal Neorganicheskoi Khimii 26, 1964, 1981; COD 1529547). The relaxed volume is 9.7% larger. In the measured cell, the relaxed fractional coordinates put every atom within 0.30 Å of its measured place."], "notes_on_the_results": {"notes": ["Relaxed MoI₂: space group Cmce, 36 atoms in the primitive cell, 37.99 Å³ per atom, 5.10 g/cm³", "Neighbours: Mo1, Mo2 and Mo3 have 4 Mo at 2.66 Å and 5 I at 2.77 to 2.92 Å. I1 has 1 Mo at 2.83 Å. I2 has 2 Mo at 2.91 and 2.92 Å (136° apart). I3 and I4 have 3 Mo at 2.77 to 2.78 Å.", "The strongest bonds, judged by their lengths, form layers, and the shortest contact between those is I–I at 4.21 Å.", "DFT ends in this structure both from the starting structure and from a learned potential's guess.", "Formation energy: −0.403 eV per atom, from bcc Mo (space group Im-3m) and solid I₂ (space group Cmce).", "Magnetism: no moments survive from a start with parallel spins.", "Band gap (MS2): 2.05 eV, direct, at a point near k = (0, 0.46, 0.4). The conduction bands are as low at the zone-boundary point k = (0.5, 0.5, 0.5), to within 0.01 eV. Spin–orbit coupling, which is left out, may narrow this gap. In our tests on 207 iodides, pooled over methods from PBE and r²SCAN to hybrids and G₀W₀, it took 0.2 eV off the gap in the median, and up to 0.5. Here k is in the reciprocal axes of the conventional cell."]}, "run_times": {"this_calculation": ["The learned potential PET-MAD, first guess at the structure, which DFT may not use (36 atoms): 13 s on 4 vCPUs (Intel Xeon).", "VASP, MS2 single point, 2 runs (36 atoms, 4 k-points, spin-polarised, light settings): 11 to 12 min each on 16 vCPUs.", "The learned potential PET-OMat, finite-difference Hessian to precondition DFT's relaxation, 3 runs (36 atoms): 10 to 12 s each on 4 vCPUs, summing to 32 s.", "VASP, MS2 relaxation, 3 runs (36 atoms): from 31 min (4 k-points, 6 steps) to 56 min (4 k-points, 9 steps) on 16 vCPUs, summing to 2.2 h.", "VASP, MS2 single point with band energies (36 atoms, 8 k-points, bands at 87 k-points): 1.8 h on 16 vCPUs (Intel Xeon).", "Together these used 70 vCPU-hours."]}}